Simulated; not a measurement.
{"formula": "ZrTa6C3S6", "space_group": "C2/m", "property": "band gap", "method": {"name": "HSE06, without phonons or spin–orbit coupling, but for the values that name the coupling", "program": "dft", "known_error": "In our tests HSE06 closed several narrow gaps, of up to 0.3 eV, and an optical one of 0.75 eV. A zero can also be false where the real crystal has a lower symmetry."}, "notes": ["The calculation keeps the crystal's symmetry, so it could miss a gap that needs orbitals or charges to order, or atoms to pair."], "structure": {"cell": {"a": 5.762, "b": 9.982, "c": 9.101, "beta": 102.26}, "sites": [["Zr", "2a", 0, 0, 0], ["Ta", "4i", 0.1236, 0, 0.3762], ["Ta", "8j", 0.1254, 0.334, 0.3749], ["C", "2d", 0, 0.5, 0.5], ["C", "4h", 0, 0.1684, 0.5], ["S", "4i", 0.2753, 0, 0.8143], ["S", "8j", 0.2301, 0.1682, 0.187]], "relaxed_in": "r²SCAN", "starting_structure": "a guess, made by putting other elements into another crystal's structure, and relaxing or resizing it with learned potentials"}, "values": {"band_gap_eV": 0.0, "band_gap_with_spin_orbit_eV": 0.0}, "ground_state": {"method": "r²SCAN", "program": "dft", "energy_above_hull_meV_per_atom": 29, "band_gap_eV": 0.0, "band_gap_with_spin_orbit_eV": 0.0, "magnetic_order": "none"}, "notes_on_the_results": {"notes": ["When HSE06 is made self-consistent with spin–orbit coupling, there is still no gap."]}, "run_times": {"this_property": ["HSE06 single point with band energies (16 atoms, 75 k-points, bands at 12 k-points): 42 s on 16 vCPUs (AMD EPYC).", "HSE06 single point (16 atoms, 75 k-points): 36 s on 16 vCPUs (AMD EPYC).", "r²SCAN+SOC single point with band energies (16 atoms, 120 k-points, with a search for the band edges over many further k-points): 50 s on 16 vCPUs (AMD EPYC).", "HSE06+SOC single point with band energies (16 atoms, 75 k-points, bands at 4 k-points): 3.9 min on 32 vCPUs (AMD EPYC).", "Together these used 2.7 vCPU-hours."]}}